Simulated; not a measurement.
{"step": "Rh(CH2CHCH2)(CO)2* → Rh(CH2CHCH2)(CO)* + CO*", "covered_by": "H*, 10 in the cell, or 9.9 a nm²", "face": "Rh(111)", "about": "Part of a network of reactions for the thermal atomic layer deposition of Rh on itself. The slab was cut from the crystal at rev-vdW-DF2's lattice (a = 3.811 Å), and is 6.6 Å thick, with its lowest 50% of atoms held. In rev-vdW-DF2's tests of this slab with Cl, CO and an adatom, a finer k-mesh than the energies' moved an energy of adsorption by up to 0.01 eV (0.6%), a wider cell (where the site was the same) by 0.04 eV (2.1%), and more held layers by 0.06 eV (3.0%), where the percentages are of those energies' mean size. The clean slab has no moment in rev-vdW-DF2, but r²SCAN+rVV10 has a magnetic state that is 3 meV an atom lower, which isn't used.", "method": "Plane-wave PAW DFT in our DFT code. rev-vdW-DF2 made the structures and vibrations, from starts that learned potentials proposed, and r²SCAN+rVV10, optB88-vdW and RPBE are single points on those structures. optB88-vdW is close kin to rev-vdW-DF2, so their agreement shows little. RPBE has no dispersion, so it binds large fragments too weakly, to the slab and to each other. A star marks what is adsorbed. Energies are electronic, with no zero-point energy unless they say so. PET-MAD ran with D3 dispersion. The slab is Rh64, with its lowest 32 atoms held, in a cell of 1.01 nm² by 25 Å, with a dipole correction. Its k-mesh is 2×2 shifted for structures and 3×3 shifted for energies, which are extrapolated from a Gaussian smearing of 0.2 eV. Each energy had a search for lower electronic states. rev-vdW-DF2's also tested for a magnet, and the other methods have spin only where it found one. In a bond or a structure the slab's atoms are marked (s) and the layer's (l), and z is from the slab's highest atom under the layer alone. Atoms count as bonded within 1.22 times the sum of their covalent radii plus 0.1 Å, and hollows of different stacking aren't told apart. Wavenumbers are with the slab held still, so by the reduced mass the stretch of a bond to one of its atoms is too low, by up to about half where that atom is much the lighter. The layer is held still too, so the stretch of a heavy atom's bond to one of its light atoms can be several times too low. The layer's copies are spectators, and whatever the equation names is added to them. Every structure has that same count, which stay whole on the slab but are arranged anew, and its energy is taken against the layer alone, as its own search arranged it, which needn't be the lowest way. What is added can squeeze the spectators into the rest of a small cell, which can cost more than on a wide face at this coverage. Only a metal atom that is added, bare or in a complex, may bond to spectators, and not if one of its ligands is their like. Any other bond to one counts as another species, and so as another step. Whether such a layer would form, or last at a process's temperature, isn't tested here. Each reactant and product is at its lowest found, in a cell of its own with the whole layer. But Rh(CH2CHCH2)(CO)2* was sought by landing the free molecule, so a lower form may lie behind a barrier. A path may pass through such a form, and the values still count from the given one.", "the_layer_alone_in_rev-vdW-DF2": {"copies_by_their_bonds": {"H to 3 Rh": 10}}, "search": "The learned potential PET-MAD began 18 scans and 40 guesses with the bonds half made, tried tops in 64 further arrangements of the spectators, and refined the lowest. A further search put DFT's top on the clean face among the spectators. DFT tried only the lowest few paths, and a lower one may exist. Moves between sites, of the spectators too, are taken to be faster than the step.", "known_errors": ["Against 15 barriers of small molecules on Ru, Rh, Ir and NiAl, derived from measurements (three are those of functionals that match molecular beams, one of them RPBE), the mean absolute error was 0.41 eV (46% of the mean size) in rev-vdW-DF2, 0.50 (55%) in r²SCAN+rVV10, 0.35 (39%) in optB88-vdW and 0.16 (18%) in RPBE. On average rev-vdW-DF2 put the 7 from the gas 0.56 eV (77%) too low, the 5 splittings on the surface 0.29 eV (31%) too low and the 3 recombinations 0.28 eV (22%) too high. In rev-vdW-DF2, 29 differences between them of over 0.2 eV (0.87 on average) were 58% off, and 86% had the right sign. So rev-vdW-DF2 missed our pass mark (0.2 eV and 25%, with differences under 50% off and 85% right in sign). RPBE met it. Trends between faces are barely tested. No measured case had a halogen, a precursor or a large ligand, or was on Mo or a silicide.", "In all 26 whole reactions that were checked against tabulated enthalpies (of metal halides, carbonyls and RuO₄), all four methods put the way from the gaseous precursor to the film too far uphill, by a mean 1.6 to 1.9 eV a molecule (47% to 57% of the mean size). Their spread doesn't show this error, and how it's shared among the steps is unknown.", "That check is of clean faces. Among spectators only two values were checked, water's binding among O on Ru and CO's barrier to burning among O on Rh (with 0.44 of a layer, against the measured 0.5), and the mean absolute error was 0.18 eV (20% of the mean size) in rev-vdW-DF2, 0.33 (37%) in r²SCAN+rVV10, 0.18 (21%) in optB88-vdW and 0.27 (30%) in RPBE. These are too few for a pass.", "A lower arrangement may exist. A fragment that is no step's reactant has seldom had such a start.", "Of 161 random states and tops on covered faces, a search twice as long from another seed found one lower by over 0.1 eV for 29 (18%), by 1.12 eV at most, and only a higher one for 25. It found one for 1 of the 2 that had none.", "In 14 random cases with no spin in the narrower cells, VASP's r²SCAN+rVV10 gave the saddles' heights over their two ends within 0.008 eV of this program's on average (1.0% of their mean size), and 0.04 eV at worst."], "outcome": "The top is a saddle that was converged on DFT's forces, with a negative curvature along its mode. DFT relaxations from its two sides gave the structures before and after it. Those could stop at 0.05 eV/Å, so either may be a shelf and no true minimum.", "top_above_the_reactants_eV": {"covered": {"rev-vdW-DF2": 0.17, "r²SCAN+rVV10": 0.16, "optB88-vdW": 0.21, "RPBE": 0.13, "range": "0.08 eV, 48% of their mean size (0.05 eV without RPBE)"}, "clean": {"rev-vdW-DF2": 0.25, "r²SCAN+rVV10": 0.24, "optB88-vdW": 0.26, "RPBE": 0.22}}, "top_above_the_free_molecule_eV": {"covered": {"rev-vdW-DF2": -2.87, "r²SCAN+rVV10": -3.36, "optB88-vdW": -2.82, "RPBE": -1.18, "range": "2.18 eV, 85% of their mean size (0.54 eV without RPBE)", "signs": "agree"}, "clean": {"rev-vdW-DF2": -3.01, "r²SCAN+rVV10": -3.54, "optB88-vdW": -2.99, "RPBE": -1.41}}, "rise_of_the_top_from_the_clean_face_eV": {"rev-vdW-DF2": 0.14, "r²SCAN+rVV10": 0.18, "optB88-vdW": 0.17, "RPBE": 0.23, "range": "0.09 eV, 50% of their mean size (0.04 eV without RPBE)", "signs": "agree"}, "entrance": "PET-MAD pressed the molecule through the layer onto the slab and lifted it off in several ways, and DFT relaxed only the highest point of the lowest one or two, with the height of its centre held and springs that keep its bonds from stretching far, which can raise it. A point whose layer then moved by over 0.8 Å is passed over, so the easiest way in may be lower. It lay 3.1 Å from the slab, and at -0.56 eV against the free molecule in rev-vdW-DF2. So no clear barrier over the gas was seen, but the potential may hide one further in.", "rates": {"about": "By transition-state theory, at kT/h over the highest in free energy of the top and the two sides, with no tunnelling, diffusion or count of equivalent paths. Where two fragments meet, a constant is per site, and is to be multiplied by both coverages. The adsorbate's atoms vibrate harmonically on a rigid slab, with imaginary modes and those under 50 cm⁻¹ raised to that, which understates the entropy of what is loosely bound. They leave out the layer's own vibrations and the entropy of its arrangements. The products apart have no energy here, so no rise to them is counted.", "°C": [200, 300, 400], "forward": {"rev-vdW-DF2_zero_point_change_to_the_top_eV": -0.02, "rev-vdW-DF2_prefactor_over_the_top_at_300_°C_per_s": "2.4e+12", "log10_rate_constant_per_s": {"rev-vdW-DF2": [10.7, 11.0, 11.3], "r²SCAN+rVV10": [10.8, 11.1, 11.3], "optB88-vdW": [10.3, 10.7, 10.9], "RPBE": [11.1, 11.3, 11.5], "range": [0.8, 0.6, 0.6], "range_without_RPBE": [0.5, 0.4, 0.4]}}, "from_the_gas": {"about": "Of an ideal gas that is trapped at every collision, and then either leaves or takes this step, on 15 sites a nm². It assumes a free way to where the path begins, which may be a ready hole in the layer, so the real chance may be orders of magnitude lower.", "collisions_per_site_and_s_at_10_Pa": [5700.0, 5200.0, 4800.0], "log10_chance_per_collision_if_the_way_in_is_free": {"rev-vdW-DF2": [0.0, 0.0, 0.0], "r²SCAN+rVV10": [0.0, 0.0, 0.0], "optB88-vdW": [0.0, 0.0, 0.0], "RPBE": [0.0, 0.0, 0.0], "range": [0.0, 0.0, 0.0], "range_without_RPBE": [0.0, 0.0, 0.0]}}}, "in_rev-vdW-DF2": {"apart": {"Rh(CH2CHCH2)(CO)2*": "Rh to 3 Rh; C to 1 Rh (×2)"}, "along_the_path": {"before": {"eV_against_the_top_on_the_structures_mesh": -0.1, "parting_Rh1–O13_Å": 2.38, "bonded": "Rh to 3 Rh; C to 1 Rh; C to 3 Rh"}, "top": {"eV_against_the_top_on_the_structures_mesh": 0.0, "parting_Rh1–O13_Å": 3.01, "bonded": "Rh to 3 Rh; C to 1 Rh; C to 3 Rh"}, "after": {"eV_against_the_top_on_the_structures_mesh": -0.23, "parting_Rh1–O13_Å": 3.97, "bonded": "Rh to 3 Rh; C to 1 Rh; C to 3 Rh"}}, "at_the_top": {"bonds_to_the_slab_Å": {"Rh1–Rh(s)": [2.66, 2.68, 2.81], "C10–Rh(s)": [2.02], "C12–Rh(s)": [2.04, 2.08, 2.1]}, "own_bonds_Å": {"Rh1–C2": 2.19, "Rh1–C5": 2.12, "C2–C5": 1.42, "Rh1–C7": 2.17, "C5–C7": 1.42, "Rh1–C10": 1.91, "C10–O11": 1.19, "C12–O13": 1.2}, "bader_charge_e": -0.22, "bader_charges_e": {"Rh1": 0.36, "C2": -0.09, "C5": -0.07, "C7": -0.09, "C10": 0.84, "O11": -1.11, "C12": 0.71, "O13": -1.08}, "work_function_eV": {"the_layer_alone": 5.47, "with_it": 5.06}, "wavenumbers_cm-1": "29i 48 53 67 93 108 141 155 170 230 290 320 336 349 367 385 424 439 512 532 743 751 905 921 941 945 1005 1197 1209 1380 1456 1478 1679 1764 3032 3048 3056 3119 3142", "to_the_nearest_spectators_Å": ["C10–H(l) 3.09", "C12–H(l) 3.09", "C12–H(l) 3.13"], "structure_Å": "Rh1 0.00 0.00 2.21; C2 0.44 0.75 4.23; H3 1.39 0.28 4.49; H4 0.37 1.83 4.35; C5 -0.76 -0.01 4.19; H6 -1.72 0.50 4.23; C7 -0.69 -1.36 3.75; H8 -1.62 -1.89 3.54; H9 0.17 -1.98 3.99; C10 1.73 -0.79 2.02; O11 2.57 -1.23 2.74; C12 -1.30 2.63 1.38; O13 -1.37 2.65 2.58; Rh(s) 1.47 -0.55 0.03; Rh(s) 0.10 1.79 0.05; Rh(s) -1.24 -0.55 -0.07; Rh(s) -1.26 4.11 -0.02; Rh(s) -2.59 1.80 -0.01; H(l) 1.45 -3.66 0.93; H(l) -1.25 5.70 0.97; H(l) -3.95 1.02 0.99"}}, "run_times": ["a search for a fragment's layers with the learned potential PET-MAD (88 atoms): 686 s on 16 vCPUs (AMD EPYC).", "anneals by molecular dynamics, and relaxations with a learned potential, and not DFT (74 atoms): 103 s on one shared H100.", "relaxations with a learned potential, and not DFT (74 atoms): 1 s on one shared H100.", "rev-vdW-DF2 relaxation of a slab in our DFT code, 4 runs (74 atoms): 26 to 31 s each on 16 vCPUs (AMD EPYC).", "rev-vdW-DF2 single point on a slab in our DFT code, with a search for lower electronic states, 4 runs (74 to 87 atoms): 24 to 1,166 s each on 16 vCPUs (AMD EPYC, Intel Xeon).", "a search for a fragment's poses with the learned potential PET-MAD (77 atoms): 1,433 s on 16 vCPUs (AMD EPYC).", "a search for a step's saddles with the learned potential PET-MAD, 3 runs (77 to 87 atoms): 780 to 1,090 s each on 16 vCPUs (AMD EPYC, Intel Xeon).", "a search for a fragment's poses among spectators with the learned potential PET-MAD (87 atoms): 975 s on 16 vCPUs (Intel Xeon).", "rev-vdW-DF2 search for a saddle and its ends in our DFT code, with the learned potential PET-MAD choosing the steps, 2 runs (87 atoms): 451 to 920 s each on 16 vCPUs (AMD EPYC).", "r²SCAN+rVV10 single point on a slab in our DFT code, with a search for lower electronic states, 2 runs (74 to 87 atoms): 272 to 289 s each on 16 vCPUs (Intel Xeon).", "optB88-vdW single point on a slab in our DFT code, with a search for lower electronic states, 2 runs (74 to 87 atoms): 82 to 91 s each on 16 vCPUs (Intel Xeon).", "RPBE single point on a slab in our DFT code, with a search for lower electronic states, 2 runs (74 to 87 atoms): 65 to 86 s each on 16 vCPUs (AMD EPYC, Intel Xeon).", "rev-vdW-DF2 force constants of an adsorbate by finite differences in our DFT code, 3 runs (87 atoms): 328 to 2,546 s each on 16 vCPUs (AMD EPYC, Intel Xeon)."]}